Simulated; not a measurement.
{"formula": "CeY3Ru3", "space_group": "R3m", "property": "plasma frequency and Fermi velocity", "method": {"name": "r²SCAN", "program": "The DFT code and BoltzTraP2 26.3.1", "known_error": "In our tests on 28 metals, its plasma frequencies missed the measured ones by 13% in the median and were mostly too high, most of all in the magnets Fe and FeSn, at 1.7 and 2.6 times the measured."}, "notes": ["BoltzTraP2 interpolated the bands from 172 irreducible k-points. The sums over the Fermi surface are at 300 K, without spin–orbit coupling. The plasma frequency is Drude's, unscreened. All electrons are taken to have one mean free path λ, which isn't calculated. Correlations that make electrons heavier are left out.", "Where Ce's 4f states lie at the Fermi level, their correlation can make the real velocity and plasma frequency far lower.", "The remaining notes are on the crystal's structure and ground state.", "r²SCAN leaves the 4f electron of trivalent Ce at the Fermi level, which can make an insulator a metal. A partly filled 4f shell has several states in r²SCAN, and a calculation can end in one that is up to 0.1 eV per atom above the lowest."], "caution": "The crystal's structure or ground state is in some doubt; see the notes after the results.", "structure": {"cell": {"a": 9.41, "c": 6}, "sites": [["Ce", "3a", 0, 0, 0], ["Y", "9b", 0.1369, 0.8631, 0.4617], ["Ru", "9b", 0.1552, 0.8448, 0.9464]], "relaxed_in": "r²SCAN", "starting_structure": "a calculated one from the Alexandria database"}, "values": {"plasma_frequency_eV": 2.95, "rms_fermi_velocity_1e5_m_per_s": 3.74, "resistivity_times_mean_free_path_1e-16_ohm_m2": 22.6, "lowest_plasma_frequency_eV": 2.94, "highest_plasma_frequency_eV": 2.96, "resistivity_times_mean_free_path_along_best_axis_1e-16_ohm_m2": 22.3, "resistivity_times_mean_free_path_along_worst_axis_1e-16_ohm_m2": 22.7}, "ground_state": {"method": "r²SCAN", "program": "dft", "energy_above_hull_meV_per_atom": 18, "magnetic_order": "none"}, "notes_on_the_results": {"notes": ["The plasma frequency is 2.94 eV in the ab plane and 2.96 along c, with a root mean square of 2.95. On their own k-mesh, these sums have 0.52 states per eV and atom at the Fermi level.", "The resistivity times λ is 22.7 × 10⁻¹⁶ Ω m² in the ab plane and 22.3 along c, with a harmonic mean of 22.6.", "The remaining notes are on the crystal's structure and ground state.", "Another structure of this formula, one built by analogy with a form of Y₃Ru₃Al, in space group Cmcm, lies 9 meV per atom below the crystal."]}, "run_times": {"this_property": ["r²SCAN single point with band energies, 2 runs (7 atoms, 7×7×7 k-mesh): 19 s (bands at 65 k-points) and 38 s (bands at 172 k-points) on 4 vCPUs (Intel Xeon).", "r²SCAN single point with band energies (7 atoms, 7×7×7 k-mesh, bands at 320 k-points): 26 s on 16 vCPUs (Intel Xeon).", "BoltzTraP2, band interpolation and Boltzmann transport, 2 runs (7 atoms, 6 bands): 3 s (65 irreducible k-points) and 4 s (172 irreducible k-points) on 4 vCPUs (AMD EPYC).", "Together these used 11 vCPU-minutes."]}}